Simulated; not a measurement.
{"formula": "CaCuRhO4", "space_group": "C2/c", "property": "Bader charges", "method": {"name": "r²SCAN+U (U = 3 eV on Cu), with Bader's analysis of the density", "program": "our DFT code", "known_error": "In our tests on over 100 crystals, our DFT code's and VASP's mean charges of an element differed by 0.01 e in the median, and by about 0.3 e at most, in perchlorates, where our DFT code's match a calculation with all the electrons."}, "notes": ["Sites are numbered by element in the order of the structure's list, and are given only where an element's atoms differ by 0.05 e or more.", "A Bader charge is not an oxidation state: in a salt it's usually smaller, and in an alloy it also counts how the atoms share the space.", "Our own script averages the atoms' charges, and gives any maximum of the density on a bond between two like atoms of a non-metal or metalloid to those atoms.", "Electrons between the atoms, as in an electride, count as an atom's unless the density has a maximum there.", "The remaining notes are on the crystal's structure and ground state.", "r²SCAN+U can choose the wrong magnetic order, or give one to a crystal that really has none.", "With a U, an order of the d orbitals can distort a crystal far more than it really does."], "caution": "The crystal's structure or ground state is in some doubt; see the notes after the results.", "values": {"mean_charges_e": {"Ca": 1.6, "Cu": 1.13, "Rh": 1.57, "O": -1.08}, "charges_of_unlike_sites_e": {"O1": -1.0, "O2": -1.15}, "mean_basin_volumes_Å3": {"Ca": 11.4, "Cu": 10.5, "Rh": 11.2, "O": 12.2}}, "structure": {"cell": {"a": 6.841, "b": 9.986, "c": 5.707, "beta": 123.12}, "sites": [["Ca", "4e", 0, 0.3992, 0.25], ["Cu", "4a", 0, 0, 0], ["Rh", "4c", 0.25, 0.25, 0], ["O", "8f", 0.0682, 0.2513, 0.5829], ["O", "8f", 0.2346, 0.0475, 0.922]], "relaxed_in": "r²SCAN+U (U = 3 eV on Cu)", "starting_structure": "a calculated one from the Alexandria database"}, "ground_state": {"method": "r²SCAN+U", "program": "our DFT code", "energy_above_hull_meV_per_atom": 64, "magnetic_order": "ferromagnetic", "kind_of_order_is_decided_in_this_method": false}, "notes_on_the_results": {"notes": ["The remaining notes are on the crystal's structure and ground state.", "The crystal's relaxation began in space group Imma with 14 atoms in the primitive cell, and didn't keep that symmetry.", "The magnetic order is undecided, since the lowest states are too close to rank with confidence.", "The gap depends on the order: in r²SCAN+U and on the same k-points, another state, with opposed spins and no net moment, has a gap of 0.44 eV.", "The crystal comes out as a metal with its U, which suits insulators: a U favours moments, and an order of charges or orbitals that would open a gap can be missed.", "The ground state leaves out spin–orbit coupling, which is strong on Rh, and can change or remove the moments, and with them the order and any gap."]}, "run_times": {"this_property": ["Our DFT code, r²SCAN+U single point with Bader charges (28 atoms, 288 k-points, spin-polarised): 2.5 min on 16 vCPUs (Intel Xeon)."]}}